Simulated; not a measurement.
{"formula": "Ta2PtTe6", "space_group": "C2/m", "property": "band gap", "method": {"name": "HSE06, without phonons or spin–orbit coupling, but for the values that name the coupling", "program": "dft", "known_error": "In our tests HSE06 closed several narrow gaps, of up to 0.3 eV, and an optical one of 0.75 eV. A zero can also be false where the real crystal has a lower symmetry."}, "notes": ["The calculation keeps the crystal's symmetry, so it could miss a gap that needs orbitals or charges to order, or atoms to pair."], "values": {"band_gap_eV": 0.0, "band_gap_with_spin_orbit_eV": 0.0}, "structure": {"cell": {"a": 17.14, "b": 3.7, "c": 8.071, "beta": 105.87}, "sites": [["Pt", "2a", 0, 0, 0], ["Ta", "4i", 0.3139, 0, 0.6198], ["Te", "4i", 0.1504, 0, 0.6065], ["Te", "4i", 0.1635, 0, 0.1037], ["Te", "4i", 0.4866, 0, 0.7554]], "relaxed_in": "r²SCAN+rVV10", "starting_structure": "a calculated one from the Alexandria database"}, "ground_state": {"method": "r²SCAN+rVV10", "program": "dft", "energy_above_hull_meV_per_atom": 31, "band_gap_eV": 0.0, "band_gap_with_spin_orbit_eV": 0.0, "magnetic_order": "none"}, "notes_on_the_results": {"notes": ["When HSE06 is made self-consistent with spin–orbit coupling, there is still no gap."]}, "run_times": {"this_property": ["HSE06 single point with band energies (9 atoms, 80 k-points, bands at 10 k-points): 37 s on 16 vCPUs (AMD EPYC).", "HSE06 single point (9 atoms, 80 k-points): 31 s on 16 vCPUs (AMD EPYC).", "r²SCAN+SOC single point with band energies (9 atoms, 108 k-points, with a search for the band edges over many further k-points): 24 s on 16 vCPUs (AMD EPYC).", "HSE06+SOC single point with band energies (9 atoms, 80 k-points, bands at 4 k-points): 3.6 min on 32 vCPUs (AMD EPYC).", "r²SCAN single point (9 atoms, 36 k-points): 10 s on 4 vCPUs (AMD EPYC).", "r²SCAN single point (9 atoms, 405 k-points): 14 s on 16 vCPUs (AMD EPYC).", "r²SCAN single point with band energies (9 atoms, 192 k-points, bands at 239 k-points): 16 s on 16 vCPUs (AMD EPYC).", "Together these used 2.5 vCPU-hours."]}}